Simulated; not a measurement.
{"formula": "Th3N4", "space_group": "R-3m", "property": "relaxed structure and ground state", "method": {"name": "BLYP", "program": "dft", "in_general": "The crystal is relaxed with density functional theory in a plane-wave PAW code, using BLYP, a GGA functional, with spin. DFT starts from a learned potential's guess (PET-MAD or PET-OMat) where that lies near the starting structure, and from the starting structure too where the guess goes far. A few collinear magnetic orders are tried wherever a moment survives, and the relaxation keeps the starting symmetry unless such an order lowers it. All this is at 0 K, for perfectly ordered crystals, without zero-point energy, spin–orbit coupling, a Hubbard U or long-range dispersion forces."}, "notes": ["Thorium has no stable isotope, so this crystal is radioactive."], "values": {"volume_Å3_per_atom": 17.81, "density_g_per_cm3": 10.02, "formation_energy_eV_per_atom": -1.644, "band_gap_eV": 1.65, "least_direct_gap_eV": 2.07, "magnetic_order": "none"}, "structure": {"cell": {"a": 3.913, "c": 28.208}, "sites": [["Th", "3a", 0, 0, 0], ["Th", "6c", 0, 0, 0.2214], ["N", "6c", 0, 0, 0.1326], ["N", "6c", 0, 0, 0.3768]], "relaxed_in": "BLYP", "starting_structure": "a measured one from the Crystallography Open Database", "before_relaxation": {"space_group": "R-3m", "cell": {"a": 3.875, "c": 27.39}, "sites": [["Th", "3a", 0, 0, 0], ["Th", "6c", 0, 0, 0.2221], ["N", "6c", 0, 0, 0.132], ["N", "6c", 0, 0, 0.3766]]}}, "measured": ["Measured at an unlisted temperature: a = 3.875 Å and c = 27.390 Å (Bowman and Arnold, Acta Crystallographica B 27, 243, 1971; COD 2107066). The relaxed volume is 5.0% larger. In the measured cell, the relaxed fractional coordinates put every atom within 0.02 Å of its measured place."], "notes_on_the_results": {"notes": ["Relaxed Th₃N₄: space group R-3m, 7 atoms in the primitive cell, 17.81 Å³ per atom, 10.02 g/cm³", "Neighbours: Th1 has 6 N at 2.57 Å and 12 Th (6 at 3.88 and 6 at 3.91 Å) [ThN₆ octahedron, angles 81 to 99°]. Th2 has 7 N (3 at 2.33, 1 at 2.50 and 3 at 2.97 Å) and 12 Th (3 at 3.83, 3 at 3.88 and 6 at 3.91 Å). N1 has 4 Th (3 at 2.33 and 1 at 2.50 Å). N2 has 6 Th (3 at 2.57 and 3 at 2.97 Å).", "Formation energy: −1.644 eV per atom, from fcc Th (space group Fm-3m) and N₂ molecules.", "Magnetism: no moments survive from a start with parallel spins.", "Band gap (BLYP): 1.65 eV, indirect, from a point near k = (0.31, 0.35, 0.81) to the zone-boundary point k = (0, 0.5, 1). The least direct gap is 2.07 eV, at a point near k = (0.27, 0.36, 1). Here k is in the reciprocal axes of the conventional cell."]}, "run_times": {"this_calculation": ["BLYP single point, 2 runs (7 atoms): 5 s (100 k-points, spin-polarised) and 8 s (432 k-points) on 4 vCPUs (AMD EPYC).", "BLYP relaxation (7 atoms, 100 k-points, 7 steps): 6 s on 4 vCPUs (AMD EPYC).", "BLYP single point with band energies, 3 runs (7 atoms, 100 k-points): from 5 s (bands at 19 k-points) to 11 s (bands at 61 k-points) on 4 vCPUs (AMD EPYC), summing to 23 s.", "Together these used 2.8 vCPU-minutes."]}}